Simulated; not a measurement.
{"formula": "LaIrGa6", "space_group": "P4/mmm", "property": "relaxed structure and formation energy", "method": {"name": "r²SCAN", "program": "dft", "known_error": "On alloys and other crystals with few anions or none in our tests, it missed measured formation enthalpies by 0.05 eV per atom and volumes by 1.5% on average. Its competing phases and elements may have used one too. Put on one zero, their energies agreed within 0.13 meV per atom in nine of ten, but about one magnetic run in fifty ended in another state."}, "notes": ["A learned potential took the relaxation's first steps, and DFT finished it. No distortion of lower symmetry was looked for, except any that an order of spins or orbitals brings, so the crystal may be unstable against one.", "The values with spin–orbit coupling rest on a further run, with no atom moved. All the others leave it out.", "The hull is built from a list of measured and predicted phases of these elements, in the same method. Most of those were relaxed by a learned potential and then loosely by DFT, which in a few left the potential's cell as it was.", "In our tests the cohesive energies of 22 transition metals missed by 0.4 eV per atom on average, and a compound carries its elements' errors in proportion.", "The states at the Fermi level are averaged over about 0.1 eV.", "A label such as Ga1 counts that element's sites, in the structure's order.", "The formation energy is relative to double hcp La, fcc Ir and α-Ga.", "Our list of phases has no other structure of this formula, so none was compared."], "structure": {"cell": {"a": 4.321, "c": 8.086}, "sites": [["La", "1a", 0, 0, 0], ["Ir", "1b", 0, 0, 0.5], ["Ga", "2h", 0.5, 0.5, 0.1499], ["Ga", "4i", 0, 0.5, 0.333]], "relaxed_in": "r²SCAN", "before_relaxation": {"source": "a calculated one from the Open Quantum Materials Database", "space_group": "P4/mmm", "cell": {"a": 4.328, "c": 8.229}, "sites": [["La", "1a", 0, 0, 0], ["Ir", "1b", 0, 0, 0.5], ["Ga", "2h", 0.5, 0.5, 0.1474], ["Ga", "4i", 0, 0.5, 0.3311]]}}, "values": {"formation_energy_eV_per_atom": -0.579, "energy_above_hull_meV_per_atom": 3, "cohesive_energy_eV_per_atom": 4.09, "band_gap_eV": 0.0, "states_at_fermi_level_per_eV_per_atom": 0.34, "unenhanced_sommerfeld_coefficient_mJ_per_K2_per_mol_of_atoms": 0.81, "density_g_per_cm3": 8.24, "volume_Å3_per_atom": 18.87, "magnetic_order": "none", "formation_energy_with_spin_orbit_eV_per_atom": -0.572, "band_gap_with_spin_orbit_eV": 0.0, "states_at_fermi_level_with_spin_orbit_per_eV_per_atom": 0.36, "dimensions_of_bonding": 3, "is_polar": false, "nearest_neighbours_Å": {"Ga–Ga": 2.42, "Ir–Ga": 2.55, "La–Ga": 3.29}, "neighbours": {"La": "16 Ga (8 at 3.29 and 8 at 3.45 Å)", "Ir": "8 Ga at 2.55 Å [cube]", "Ga1": "5 Ga (1 at 2.42 and 4 at 2.62 Å) and 4 La at 3.29 Å", "Ga2": "2 Ir at 2.55 Å, 7 Ga (2 at 2.62, 1 at 2.70 and 4 at 3.06 Å) and 2 La at 3.45 Å"}, "lowest_mixture_of_other_formulas": [{"formula": "La2IrGa10", "space_group": "I4/mmm", "share_of_atoms": 0.776, "formation_energy_eV_per_atom": -0.597, "structure_is_by_analogy": true}, {"formula": "Ir4Ga9", "space_group": "I4_1/acd", "share_of_atoms": 0.185, "formation_energy_eV_per_atom": -0.486, "structure_is_by_analogy": true}, {"formula": "La2Ir3Ga9", "space_group": "Cmcm", "share_of_atoms": 0.04, "formation_energy_eV_per_atom": -0.731, "structure_is_by_analogy": true}], "energy_above_that_mixture_meV_per_atom": 3}, "notes_on_the_results": {"notes": ["The relaxed crystal is itself among the listed phases, one from OQMD.", "No moments survive from a start with parallel spins."]}, "run_times": {"relaxation_and_ground_state": ["The learned potential PET-MAD, first guess at the structure, which DFT may not use (8 atoms): 15 s on 4 vCPUs (Intel Xeon).", "r²SCAN single point, 4 runs (8 atoms): from 9 s (192 k-points, spin-polarised, light settings) to 18 s (576 k-points) on 4 vCPUs (AMD EPYC), summing to 47 s.", "r²SCAN relaxation (8 atoms, 294 k-points, 5 steps): 20 s on 4 vCPUs (AMD EPYC).", "r²SCAN single point with band energies (8 atoms, 294 k-points, bands at 158 k-points): 25 s on 4 vCPUs (AMD EPYC).", "r²SCAN single point with density of states (8 atoms, 128 k-points, 1,024-point k-mesh for the density of states): 14 s on 4 vCPUs (AMD EPYC).", "r²SCAN+SOC single point with density of states (8 atoms, 128 k-points, 1,024-point k-mesh for the density of states): 22 s on 16 vCPUs (AMD EPYC).", "Together these used 14 vCPU-minutes."]}}